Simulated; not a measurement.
{"formula": "Sm2CuO4", "space_group": "I4/mmm", "property": "altermagnetism and spin splitting", "method": {"name": "r²SCAN+U (U = 3 eV on Cu)", "program": "our DFT code", "known_error": "Its classing of a given order agreed with a second analysis for all 137 antiferromagnets in our tests, so it is as sure as the calculated order and structure."}, "notes": ["In the calculated order, spins are opposed in all of the Cu–Cu pairs at 3.91 Å and in none at 5.53 Å. The real crystal's pattern can be another.", "The class leaves out the moments of the 4f electrons that are held in the core, and so holds only while those have no order of their own.", "The remaining notes are on the crystal's structure and ground state.", "Sm is calculated as trivalent, with its 4f electrons held in the core, so their moment and levels are left out. Its PAW file is pslibrary's, regenerated with an added f projector that was set by agreement with VASP.", "Sm's empty 4f level may really lie below the conduction band, and narrow the gap.", "In our tests on ten oxides and oxychlorides of divalent Cu, the gap in r²SCAN with a U missed measured ones by 0.4 eV on average, and was from 1.0 too narrow to 0.4 too wide.", "r²SCAN+U can choose the wrong magnetic order, or give one to a crystal that really has none."], "structure": {"cell": {"a": 3.914, "c": 11.982}, "sites": [["Sm", "4e", 0, 0, 0.3504], ["Cu", "2a", 0, 0, 0], ["O", "4c", 0, 0.5, 0], ["O", "4d", 0, 0.5, 0.25]], "relaxed_in": "r²SCAN+U (U = 3 eV on Cu)", "starting_structure": "a calculated one from the Materials Project"}, "values": {"is_altermagnet_without_4f_moments": false, "largest_spin_moment_within_a_sphere_without_4f_moments_μB": 0.56}, "ground_state": {"method": "r²SCAN+U", "program": "our DFT code", "energy_above_hull_meV_per_atom": 0, "magnetic_order_without_4f_moments": "antiferromagnetic"}, "notes_on_the_results": {"notes": ["It isn't an altermagnet, since a translation takes one spin's atoms to the other's, which makes the two spins' bands the same at every k-point. None of the orders that were searched is one."]}}